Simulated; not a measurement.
{"formula": "Sc2FeSi2", "space_group": "Immm", "property": "magnetic ordering temperature, exchange couplings and magnons", "method": {"name": "r²SCAN linear response, with a classical Monte Carlo", "program": "The DFT code and UppASD 6.0.2"}, "notes": ["The spins are turned slightly, with all the electrons free to relax, and the energy is mapped on E = −Σ J e·e over pairs of unit vectors, so a positive J favours parallel spins.", "The Curie–Weiss temperature is much rougher than an ordering temperature, and can have the wrong sign where couplings compete.", "A coupling's neighbours are the number of such pairs that an atom of its first site has, on average.", "The remaining notes are on the crystal's structure and ground state.", "r²SCAN puts the magnetic metals Cr, Fe and Co too low in energy beside many of their compounds, so one that has been made can seem unstable, most of all where that element is among its competing phases.", "r²SCAN can give a metal moments that are too large, or that the real one lacks, and can choose the wrong order."], "caution": "Some of these results are doubtful; see the notes after them.", "values": {"neel_temperature_K": 340, "mean_field_temperature_K": 441, "curie_weiss_temperature_K": -301, "model_keeps_the_order": true, "magnon_bandwidth_meV": 157, "fastest_magnon_speed_km_per_s": 72, "mean_spins_by_hirshfeld_partitioning_μB": {"Fe": 1.86}, "chief_couplings": [{"pair": "Fe–Fe", "distance_Å": 3.9, "neighbours": 2, "spins": "parallel", "J_meV": 13.8}, {"pair": "Fe–Fe", "distance_Å": 5.06, "neighbours": 2, "spins": "opposed", "J_meV": -3.5}, {"pair": "Fe–Fe", "distance_Å": 5.23, "neighbours": 4, "spins": "opposed", "J_meV": 1.8}, {"pair": "Fe–Fe", "distance_Å": 5.23, "neighbours": 4, "spins": "parallel", "J_meV": 0.3}, {"pair": "Fe–Fe", "distance_Å": 6.38, "neighbours": 4, "spins": "opposed", "J_meV": -17.5}, {"pair": "Fe–Fe", "distance_Å": 7.6, "neighbours": 4, "spins": "opposed", "J_meV": -1.4}, {"pair": "Fe–Fe", "distance_Å": 7.6, "neighbours": 4, "spins": "parallel", "J_meV": 0.6}, {"pair": "Fe–Fe", "distance_Å": 9.15, "neighbours": 4, "spins": "opposed", "J_meV": -2.2}]}, "structure": {"cell": {"a": 3.896, "b": 5.055, "c": 8.283}, "sites": [["Sc", "4i", 0, 0, 0.3], ["Fe", "2b", 0, 0.5, 0.5], ["Si", "4g", 0, 0.2546, 0]], "relaxed_in": "r²SCAN", "starting_structure": "a calculated one from the Alexandria database"}, "ground_state": {"method": "r²SCAN", "program": "dft", "energy_above_hull_meV_per_atom": 50, "magnetic_order": "antiferromagnetic"}, "notes_on_the_results": {"notes": ["In this calculation it is a metal. The moment on Sc (0.15 μB) counts as induced, and not as a spin. Induced moments are by Hirshfeld's partitioning. The spins of Fe are given the atoms' own moments, by Hirshfeld's partitioning, since the DFT code's figure for the moment that turns with each is much smaller, or of the other sign. The magnons depend on that choice, and are rough.", "All of one atom's couplings add up to: Fe +112 meV. In such a sum each counts as positive where it favours this order. The model fades them out between 12 and 24 Å, and each sum is of the faded ones, though the chief couplings are given whole. In the model, parallel spins lie 96 meV per spin above this order, with the structure held.", "In the model this order is stable against every small turn, so no spiral, canting or other order lies lower. But the DFT code, with all the couplings that its k-mesh gives and none faded out, warned that the order is unstable. So it is doubtful that the order holds, though the model keeps it.", "The magnons are from linear spin-wave theory without anisotropy. The long waves' speed in the slowest direction couldn't be settled. The higher magnons would be broadened by the electrons' spin flips.", "The response is on a k-mesh of 540 points, with a smearing of 0.1 eV.", "A metal's distant couplings converge slowly. In our test on 142 metals of up to 16 atoms, by the force theorem, a k-mesh 1.5 times as fine, with the couplings faded out by 36 Å, changed the mean-field temperature by a median 1%. It changed those stiffnesses and magnon speeds that we would give as values by a median 3%, and one in ten by over 14%, and it reversed the order's stability against small turns in 9 of the metals.", "The remaining notes are on the crystal's structure and ground state.", "The crystal lies 50 meV per atom above another structure of this formula, one from the Materials Project in space group C2/m."]}, "run_times": {"this_property": ["r²SCAN single point (10 atoms, 120 k-points, spin-polarised, light settings): 15 s on 4 vCPUs (Intel Xeon).", "r²SCAN single point with exchange couplings (10 atoms, 540 k-points, spin-polarised): 13 min on 8 vCPUs (Intel Xeon).", "UppASD, classical Heisenberg Monte Carlo temperature scan with the model's ground state and spin waves (2 spins and 720 couplings per cell, supercells of some thousands of spins): 6.2 min on 2 vCPUs (AMD EPYC).", "Together these used 1.9 vCPU-hours."]}}